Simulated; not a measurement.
{"formula": "Hg2GeO4", "space_group": "Fddd", "property": "point defect", "of": {"defect": "interstitial H"}, "method": {"name": "HSE06 supercell at one k-point, with the atoms held where r²SCAN+rVV10 left them after a search in PBEsol, and corrected for its size", "program": "VASP 6.6.1, with our DFT code for the band gap and the permittivities, and pydefect 0.10.1 for the correction", "known_error": "Hydrogen's levels were 0.09 eV from measured ones on average in eight semiconductors."}, "notes": ["Charges from +1 to −1 were calculated, in a supercell of 56 atoms whose images lie 10.2 Å apart. There, at one mean-value k-point, away from Γ, VASP relaxed eleven defect structures with PBEsol, and then, with r²SCAN+rVV10, the best at each charge that the defect held. A relaxation stops, often at its first step in the second functional, once it is predicted to gain under 4 meV more in the first or 8 meV in the second, and that gain is counted. One that runs out of steps may have up to 50 meV left. The size correction (after Kumagai and Oba) uses a static permittivity of 8.8 to 14.6 by axis.", "Only its likeliest places were calculated, so a lower one may have been missed. Only the nearest neighbours are listed, so longer bonds may be left out.", "A shallow level's depth isn't the hybrid's own, since the model takes its mass and permittivity from the study in r²SCAN.", "The remaining notes are on the crystal's structure and ground state.", "The gap in r²SCAN+rVV10 is typically 20 to 30% too narrow, by our tests."], "caution": "Some of these results are doubtful; see the notes after them.", "structure": {"origin_choice": 2, "cell": {"a": 6.639, "b": 10.483, "c": 11.529}, "sites": [["Hg", "16f", 0.125, 0.4512, 0.125], ["Ge", "8a", 0.125, 0.125, 0.125], ["O", "32h", 0.0187, 0.268, 0.4584]], "relaxed_in": "r²SCAN+rVV10", "starting_structure": "a measured one from the Crystallography Open Database"}, "values": {"host_band_gap_eV": 2.29, "stable_charges": [1, 0], "transition_levels": [{"charges": "+1/0", "above_valence_band_eV": 2.24, "below_conduction_band_eV": 0.04, "kind": "shallow donor"}]}, "ground_state": {"method": "r²SCAN+rVV10", "program": "our DFT code", "energy_above_hull_meV_per_atom": 18, "magnetic_order": "none"}, "notes_on_the_results": {"notes": ["VASP then ran HSE06 on two of the defect's structures and on the perfect cell, with the atoms held. Those are the states that were stable in r²SCAN or might become so, and the hybrid hasn't tested any other charge. The valence-band top is the perfect cell's highest level, moved by r²SCAN's step from its k-point to the true top, and the gap of 2.3 eV is HSE06's by our DFT code. These values leave out spin–orbit coupling, which hardly changes the ground state's gap.", "As the Fermi level rises through the gap, the defect's charge goes from +1 to 0. (+1/0) is shallow: no deeper state of its electron was found, and a hydrogen-like model with a calculated band mass of 0.4 free-electron masses binds it by roughly 0.045 eV. No negative state was found to be stable in the gap.", "Counting from the valence-band top, the study from r²SCAN+rVV10's energies, in the same gap, has (+1/0) shallow, about 0.045 eV from the conduction-band bottom by a hydrogen-like model.", "At a charge of +1, it has 1 O at 1.04 Å.", "In HSE06 some of the charge is in a band at a charge of 0, so that state is left out.", "These further numbers aren't settled. A state at a charge of 0 isn't counted, since some of the charge is in a band. If it is counted, then by HSE06's own states, at +1 and 0, (+1/0) lies 0.74 eV inside the conduction band. The energy of so spread an electron depends on the cell. At its one k-point, the perfect crystal's lowest empty level lies 1.20 eV above the conduction-band bottom, and the electron gains up to 0.16 eV by exchange with itself.", "The remaining notes are on the crystal's structure and ground state.", "Learned potentials relaxed some other structures of this formula and put them higher, and DFT didn't calculate them, so one may still be lower."]}, "run_times": {"this_property": ["Our DFT code, r²SCAN single point, 2 runs (14 atoms): 8 s (45 k-points) and 15 s (6×6×6 k-mesh) on 4 vCPUs (AMD EPYC).", "Our DFT code, r²SCAN single point with band energies, 3 runs (14 atoms): from 8 s (45 k-points, bands at 12 k-points) to 14 s (45 k-points, bands at 58 k-points) on 4 vCPUs (AMD EPYC), summing to 33 s.", "Our DFT code, HSE06 single point with band energies (14 atoms, 105 k-points, bands at 3 k-points): 2.0 min on 16 vCPUs (AMD EPYC).", "Our DFT code, r²SCAN DFPT Γ-point phonons, permittivity and Born charges with their ground state (14 atoms, 5×5×5 k-mesh, further k-points of its own for the field's response): 86 s on 16 vCPUs (AMD EPYC).", "pydefect, finite-size charge corrections, 12 runs: 2 to 3 s each on 4 vCPUs, summing to 26 s.", "Its runs, timed or not, include those on the perfect crystal, and the semilocal search for the defect's structures."]}}